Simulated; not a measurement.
{"formula": "SrAgHg2F8", "space_group": "I-4m2", "property": "effective masses", "method": {"name": "r²SCAN without spin–orbit coupling or phonons, as the bare bands' conductivity masses, averaged over each edge's carriers at 300 K", "program": "The DFT code and BoltzTraP2 26.3.1"}, "notes": ["A carrier's mass is the harmonic mean over directions.", "The distance to the next band is the least at one k-point, among the states within 0.1 eV of the edge.", "A density-of-states mass is that of one band with both spins which would hold as many carriers.", "The moments are held in their order, which a real crystal may have lost at 300 K. Another order, even of nearly the same energy, can halve or double a heavy mass.", "Values are capped at 50 mₑ. A heavier mass is only rough, and the interpolation's noise can make it far too light.", "Coordinates of k are in the reciprocal axes of the conventional cell.", "The remaining notes are on the crystal's structure and ground state.", "With spin–orbit coupling a gap in r²SCAN is usually too narrow, so it needn't be nearer the real one than the gap without.", "r²SCAN can choose the wrong magnetic order, or give one to a crystal that really has none."], "caution": "Some of these results are doubtful; see the notes after them.", "values": {"electron_mass_mₑ": 16, "electron_masses_by_direction_mₑ": {"in the ab plane": 11, "along c": "over 50"}, "electron_density_of_states_mass_mₑ": 10, "effective_density_of_conduction_states_at_300_K_per_cm3": 8.4e+20, "conduction_bottom_at": "zone-boundary point k = (0.5, 0.5, 0.5)", "distance_to_the_next_conduction_band_of_its_spin_eV": 2.87, "distance_to_the_conduction_bottom_of_the_other_spin_eV": 2.1, "hole_mass_mₑ": 43, "hole_masses_by_direction_mₑ": {"in the ab plane": 36, "along c": "over 50"}, "hole_density_of_states_mass_mₑ": 14, "effective_density_of_valence_states_at_300_K_per_cm3": 1.4e+21, "valence_top_at": "zone-boundary point k = (0.5, 0.5, 0.5)", "distance_to_the_next_valence_band_of_its_spin_eV": 0.0, "distance_to_the_valence_top_of_the_other_spin_eV": 0.28}, "structure": {"cell": {"a": 5.595, "c": 11.043}, "sites": [["Ag", "2a", 0, 0, 0], ["Sr", "2c", 0, 0.5, 0.25], ["Hg", "2b", 0, 0, 0.5], ["Hg", "2d", 0, 0.5, 0.75], ["F", "16j", 0.2422, 0.2528, 0.8787]], "relaxed_in": "r²SCAN", "starting_structure": "a calculated one from the Alexandria database"}, "ground_state": {"method": "r²SCAN", "program": "dft", "energy_above_hull_meV_per_atom": 77, "magnetic_order": "ferromagnetic", "kind_of_order_is_decided_in_this_method": false}, "notes_on_the_results": {"notes": ["Spin–orbit coupling, which is left out, takes much of r²SCAN's gap, so the real masses may be far from these, and even several times lighter.", "Electrons, whose edge lies at the zone-boundary point k = (0.5, 0.5, 0.5): 10.8 mₑ in the ab plane and 430 along c, with a harmonic mean of 16.0. Their density-of-states mass, that of one band with both spins which would hold as many carriers as all their valleys do, is 10.4 mₑ. At the edge's own wavevector, the next band of its spin lies 4.38 eV higher. Among the states within 0.1 eV of the edge, that vertical distance falls to about 2.87 eV. The other spin's edge lies about 2.10 eV higher.", "Holes, whose edge lies at the zone-boundary point k = (0.5, 0.5, 0.5): 35.9 mₑ in the ab plane and 72 along c, with a harmonic mean of 43.2. Their density-of-states mass, that of one band with both spins which would hold as many carriers as all their valleys do, is 14.4 mₑ. At the edge's own wavevector, the next band of its spin lies 0.09 eV lower. Among the states within 0.1 eV of the edge, that vertical distance falls to zero. The other spin's edge lies about 0.28 eV lower.", "The gap of these bands, 0.11 eV, is well under HSE06's, 1.67, so their edges may be other states than the real ones, or have other shapes.", "The remaining notes are on the crystal's structure and ground state.", "The magnetic order is undecided, since the lowest states are too close to rank with confidence.", "The gap depends on the order: in r²SCAN and on the same k-points, another state, with opposed spins and no net moment, has a gap that is 0.10 eV wider.", "Without a U, the gap in r²SCAN of a compound with moments on an open d shell can be several times too narrow."], "on_the_method": {"known_error": "We have no test on magnets or on bands as narrow as its electrons' and holes', whose masses depend strongly on the functional, and whose real carriers often hop as small polarons."}}, "run_times": {"this_property": ["r²SCAN single point with band energies, 5 runs (12 atoms, 256 k-points, spin-polarised): from 23 s (bands at 38 k-points) to 81 s (bands at 320 k-points) on 16 vCPUs (Intel Xeon), summing to 4.1 min.", "BoltzTraP2, band interpolation and Boltzmann transport (12 atoms, 5 bands, 286 irreducible k-points): 8 s on 4 vCPUs (AMD EPYC).", "Together these used 66 vCPU-minutes."]}}